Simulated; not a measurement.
{"formula": "YSc3O6", "space_group": "Ia-3", "property": "core-level binding energy in X-ray photoemission", "of": {"line": "Sc 2p3/2"}, "method": {"name": "HSE06 without the valence electrons' spin–orbit coupling, with a core electron taken out of one atom in a supercell of 40 atoms, and the valence electrons relaxed (ΔSCF)", "program": "dft", "known_error": "In our tests without moments, this calculation in HSE06 missed 25 measured lines of B to Ti by 0.45 eV on average, mostly on the low side."}, "notes": ["The hole leaves the supercell charged. The DFT code adds 0.63 eV for its periodic images, with the electrons' permittivity of 4.2 that it gives in r²SCAN.", "Counted from the valence band's top, an energy tells as much of that top as of the atom's charge, and a spectrum that is counted from the Fermi level would lie higher.", "The energies are the calculation's own, with no measured line to set their scale. In the supercell, the DFT code's search for a lower state of the electrons was off. Satellites, vibrations and surfaces are left out.", "The remaining notes are on the crystal's structure and ground state.", "The gap in r²SCAN is typically 20 to 30% too narrow, by our tests."], "values": {"binding_energy_from_the_valence_band_top_eV": 397.87, "counted_from": "the valence band's top"}, "structure": {"cell": {"a": 10.032}, "sites": [["Y", "8a", 0, 0, 0], ["Sc", "24d", 0.2804, 0, 0.25], ["O", "48e", 0.1022, 0.1484, 0.6318]], "relaxed_in": "r²SCAN", "starting_structure": "an ordered model of a disordered alloy, made by putting other elements into a structure from the Materials Project or the Crystallography Open Database and relaxing it with the learned potential PET-OMat"}, "ground_state": {"method": "r²SCAN", "program": "dft", "energy_above_hull_meV_per_atom": 33, "magnetic_order": "none"}, "notes_on_the_results": {"notes": ["The same calculation in plain r²SCAN gives 400.85 eV. Part of that difference is the core's own, and alike in all of the element's crystals."]}, "run_times": {"this_property": ["HSE06 single point (40 atoms, 2×2×2 k-mesh): 21 s on 16 vCPUs (AMD EPYC).", "r²SCAN DFPT permittivity and Born charges with their ground state (40 atoms, 3×3×3 k-mesh, further k-points of its own for the field's response): 28 s on 16 vCPUs (AMD EPYC).", "pydefect, image-charge correction: 2 s on 4 vCPUs (AMD EPYC).", "HSE06 ΔSCF core-level binding energy from a ground state and a spin-polarised core-hole run (40 atoms, 2×2×2 k-mesh): 8.3 min on 16 vCPUs (AMD EPYC).", "r²SCAN single point (40 atoms, 2×2×2 k-mesh): 9 s on 4 vCPUs (AMD EPYC).", "r²SCAN ΔSCF core-level binding energy from a ground state and a spin-polarised core-hole run (40 atoms, 2×2×2 k-mesh): 43 s on 16 vCPUs (Intel Xeon).", "Together these used 2.6 vCPU-hours."]}}